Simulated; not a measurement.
{"formula": "Cu4ZrTe4", "space_group": "I-42m", "property": "orbital make-up of the electronic states", "method": {"name": "r²SCAN+rVV10, with Löwdin's projections of the states", "program": "our DFT code", "known_error": "In our tests on 61 crystals, our DFT code and VASP agreed within 0.05 eV on a centre and 1 point on a share nine times in ten, but another choice of orbitals often changes a share by 10 to 60% of itself, and typically moves a centre by 0.1 eV, or by 0.3 for an early metal's d and 0.7 for a metal's p."}, "notes": ["Our DFT code projects the states on free atoms' orbitals, made orthogonal by Löwdin's method, and our own script averages over energy, so counts and shares are approximate.", "A shell's centre is the mean energy of the middle 80% of its filled states, over all its element's atoms, and its marks are the means around their 10% and 90% points. Its count includes its share of the bonds, so a formally empty shell has one too.", "Energies are from the valence-band top, and states are counted down to −12 eV, or −17 for Zr 4d, Te 5s and Te 5p. A shell may have gaps between its marks, so its centre is a mean and needn't be a level. Weight in a distant band can pull a mark far out, and the centre too.", "The shares of the highest filled and the lowest empty state are means over any states that are degenerate with them. Those within 0.3 eV can differ, since a flatter band nearby can outweigh that state.", "The rest of the states lies in shells that aren't named, such as most elements' outer s, or in no orbital, as between the atoms. Most metals' empty p shells aren't projected on, so their neighbours' counts and shares take in part of that weight.", "These states are calculated without spin–orbit coupling, which would split Te 5p.", "The remaining notes are on the crystal's structure and ground state.", "r²SCAN+rVV10 puts Cu's and Ag's filled d levels too high, so such a compound's gap is typically 0.6 to 1.1 eV too narrow, and can close."], "structure": {"cell": {"a": 5.987, "c": 12.25}, "sites": [["Cu", "4c", 0, 0.5, 0], ["Cu", "4e", 0, 0, 0.2343], ["Zr", "2a", 0, 0, 0], ["Te", "8i", 0.2355, 0.2355, 0.3716]], "relaxed_in": "r²SCAN+rVV10", "starting_structure": "a calculated one from the Alexandria database"}, "values": {"filled_shells": {"Cu 3d": {"electrons_per_atom": 9.8, "centre_eV": -2.37, "lower_mark_eV": -3.6, "upper_mark_eV": -1.3}, "Zr 4d": {"electrons_per_atom": 3.2, "centre_eV": -2.65, "lower_mark_eV": null, "upper_mark_eV": -0.6}, "Te 5s": {"electrons_per_atom": 1.8, "centre_eV": -11.54, "lower_mark_eV": -12.0, "upper_mark_eV": -8.2}, "Te 5p": {"electrons_per_atom": 4.6, "centre_eV": -3.16, "lower_mark_eV": -5.1, "upper_mark_eV": -0.7}}, "shares_within_0.3_eV_of_the_valence_band_top_percent": {"Te 5p": 43, "Cu 3d": 35, "Zr 4d": 18, "Te 5s": 1, "the rest": 4}, "shares_within_0.3_eV_of_the_conduction_band_bottom_percent": {"Zr 4d": 50, "Te 5p": 19, "Cu 3d": 6, "Te 5s": 2, "the rest": 23}, "shares_of_the_highest_filled_state_percent": {"Cu 3d": 35, "Te 5p": 33, "Zr 4d": 28, "Te 5s": 2, "the rest": 2}, "shares_of_the_lowest_empty_state_percent": {"Zr 4d": 46, "Te 5p": 26, "Cu 3d": 10, "Te 5s": 3, "the rest": 15}}, "ground_state": {"method": "r²SCAN+rVV10", "program": "our DFT code", "energy_above_hull_meV_per_atom": 58, "magnetic_order": "none"}, "notes_on_the_results": {"notes": ["Part of Zr 4d lies far down, among the s bands, which pull its lower mark down to −6.9 eV, so that isn't given as a value."]}, "run_times": {"this_property": ["Our DFT code, r²SCAN+rVV10 single point with density of states (9 atoms, 5×5×5 k-mesh, 11×11×11 k-mesh for the density of states): 31 s on 16 vCPUs (AMD EPYC)."]}}